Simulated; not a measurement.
{"formula": "C18H48Ge5", "space_group": "R3", "property": "effective masses", "method": {"name": "r²SCAN+rVV10 without spin–orbit coupling or phonons, as the bare bands' conductivity masses, averaged over each edge's carriers at 300 K", "program": "The DFT code and BoltzTraP2 26.3.1"}, "notes": ["A carrier's mass is the harmonic mean over directions.", "The distance to the next band is the least at one k-point, among the states within 0.1 eV of the edge.", "A density-of-states mass gives the effective density of states at 300 K, and can lie under the conductivity mass where a band isn't parabolic.", "Coordinates of k are in the reciprocal axes of the conventional cell.", "The remaining notes are on the crystal's structure and ground state.", "In a crystal of molecules, the gap in r²SCAN+rVV10 was typically 35 to 45% narrower than by G₀W₀ in our tests."], "caution": "Some of these results are doubtful; see the notes after them.", "values": {"electron_mass_mₑ": 0.89, "electron_masses_by_direction_mₑ": {"in the ab plane": 0.76, "along c": 1.4}, "electron_density_of_states_mass_mₑ": 0.91, "effective_density_of_conduction_states_at_300_K_per_cm3": 2.2e+19, "conduction_bottom_at": "Γ", "distance_to_the_next_conduction_band_eV": 0.57, "hole_mass_mₑ": 13, "hole_masses_by_direction_mₑ": {"in the ab plane": 14, "along c": 11}, "hole_density_of_states_mass_mₑ": 8.8, "effective_density_of_valence_states_at_300_K_per_cm3": 6.6e+20, "valence_top_at": "near k = (0, 0, 0.87)", "distance_to_the_next_valence_band_eV": 0.01}, "structure": {"cell": {"a": 14.4, "c": 10.779}, "sites": [["Ge", "3a", 0, 0, 0], ["Ge", "3a", 0, 0, 0.2257], ["Ge", "9b", 0.0607, 0.1761, 0.3145], ["C", "9b", 0.0223, 0.8811, 0.9441], ["C", "9b", 0.0302, 0.1635, 0.493], ["C", "9b", 0.0524, 0.7839, 0.2942], ["C", "9b", 0.0539, 0.8875, 0.8079], ["C", "9b", 0.0803, 0.4062, 0.9111], ["C", "9b", 0.1849, 0.7443, 0.6396], ["H", "9b", 0.0118, 0.2713, 0.1465], ["H", "9b", 0.005, 0.3606, 0.9617], ["H", "9b", 0.04, 0.1696, 0.7865], ["H", "9b", 0.0443, 0.7617, 0.1963], ["H", "9b", 0.0558, 0.1123, 0.5379], ["H", "9b", 0.0634, 0.819, 0.7832], ["H", "9b", 0.0734, 0.243, 0.535], ["H", "9b", 0.0886, 0.8882, 1.0014], ["H", "9b", 0.1041, 0.7583, 0.339], ["H", "9b", 0.1011, 0.6935, 1.0038], ["H", "9b", 0.1142, 0.1068, 0.7465], ["H", "9b", 0.1065, 0.733, 0.613], ["H", "9b", 0.1269, 0.3658, 0.9212], ["H", "9b", 0.1859, 0.0555, 0.5095], ["H", "9b", 0.1967, 0.7644, 0.7382], ["H", "9b", 0.1859, 0.4317, 0.5888]], "relaxed_in": "r²SCAN+rVV10", "starting_structure": "a measured one from the Crystallography Open Database"}, "ground_state": {"method": "r²SCAN+rVV10", "program": "dft", "energy_above_hull_meV_per_atom": 69, "magnetic_order": "none"}, "notes_on_the_results": {"on_the_method": {"known_error": "We have no test on crystals of molecules or on bands as narrow as its holes', whose masses depend strongly on the functional, and whose real carriers often hop as small polarons."}}, "run_times": {"this_property": ["r²SCAN+rVV10 single point with band energies, 6 runs (71 atoms, 3×3×3 k-mesh): from 11 s (bands at 19 k-points) to 2.7 min (bands at 154 k-points) on 16 vCPUs, summing to 8.3 min.", "BoltzTraP2, band interpolation and Boltzmann transport (71 atoms, 4 bands, 252 irreducible k-points): 3 s on 4 vCPUs (AMD EPYC).", "Together these used 2.2 vCPU-hours."]}}